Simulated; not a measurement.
{"material": "amorphous Al₀.₆Si₀.₄O₀.₆₈N₀.₆₈ on 4H-SiC", "family": "amorphous insulators on GaN and silicon carbide", "design": {"channel": "4H-SiC", "host": "Al", "guest": "Si", "share": 0.4, "nitrogen": 0.5}, "what": "one periodic stack of amorphous Al₀.₆Si₀.₄O₀.₆₈N₀.₆₈ and 4H-SiC(0001), with two interfaces", "formula": "Al31C120H24N41O39Si141", "method": "Quenched from the melt with the learned potential PET-MAD, and partly relaxed in r²SCAN with the channel's inner planes held. The barriers use this stack's line-up, HSE06 edges for the channel, and dielectric-dependent PBE0 edges for the vibrating glass. The channel is two mirrored halves, whose backs are capped with hydrogen and face each other across a gap.", "check_against_measurements": {"summary": "Barriers for holes were compared with 18 photoemission values from three groups, mostly of simple oxides on GaN. A change of insulator within one group's values was 0.63 eV off, against 1.03 eV for predicting no change, but among the metal oxides alone it was hardly better than predicting no change. Barriers for electrons failed the same check (1.6 eV off, no better than no change), and oxynitrides, the interface's own dipole and the other properties are unchecked.", "properties": {"barrier for holes": {"bar": "missed, with an error in a change of 0.63 eV, where 0.5 was allowed and predicting no change gives 1.03", "least_change_taken_as_resolved": "0.65 eV"}}, "failed": {"barrier for electrons": "an error in a change of 1.63 eV, against a bar of 0.50 and 1.60 for predicting no change"}}, "known_limit": "Against 12 measured cases on GaN and SiC, ten of this method's conduction edges were within about 0.8 eV, as often high as low. MgO's was about 3 eV too low, and that of an oxide of Al and Ti 1.5 eV too high. So a change in the barrier for electrons between insulators was no better than predicting none.", "caveats": ["By our own rule, a cell is partly crystallised if its cations' strongest Bragg peak is over half a perfect crystal's. Glassy ones have 0.15 to 0.4 of it, and some lie between.", "The hybrid's gaps of these glasses can miss those of real films by about 2 eV either way. Silica's is 9.9 eV against a measured 8.9 (Afanas'ev and Stesmans, 2000), and MgO's barriers on GaN are 2.3 eV for holes and 0.1 for electrons, against a measured 1.2 and 2.8 (Supardan and colleagues, 2019)."], "against_photoemission": "This very pair wasn't compared. In the check's Al₂O₃ on 4H-SiC, the insulator's conduction edge over the channel's valence edge is 0.82 eV below one group's measured value, and the barrier for holes is 0.71 eV above one group's measured value. Nitrogen moves the valence edge, and this design may miss by another amount.", "quench_ps": 13.8, "partly_crystallised": false, "strongest_bragg_peak_of_the_cations": 0.217, "barriers_ev": {"electrons": 1.727, "holes": 0.655}, "r2scan_gap_at_one_k_point_ev": 2.205, "largest_force_left_ev_angstrom": 0.092, "structure_from_learned_potential": {"lattice_angstrom": [[9.228, 5.328, 0.0], [-9.228, 5.328, 0.0], [0.0, 0.0, 45.112]], "sites_fractional": [["Si", 0.0041, 0.504, 0.6078], ["Si", 0.1644, 0.8358, 0.6078], ["Si", 0.0019, 0.0076, 0.6101], ["Si", 0.1743, 0.3417, 0.6076], ["Si", 0.3408, 0.671, 0.6071], ["Si", 0.3304, 0.1707, 0.6092], ["Si", 0.5047, 0.5064, 0.6052], ["Si", 0.6686, 0.8375, 0.6068], ["Si", 0.5015, 0.0072, 0.6085], ["Si", 0.6701, 0.3389, 0.6065], ["Si", 0.8372, 0.6714, 0.606], ["Si", 0.8367, 0.1734, 0.6076], ["C", 0.1714, 0.6709, 0.5947], ["C", 0.3322, 0.0035, 0.595], ["C", 0.1682, 0.1713, 0.5939], ["C", 0.3391, 0.5069, 0.592], ["C", 0.5025, 0.8402, 0.5939], ["C", 0.5003, 0.3352, 0.5938], ["C", 0.6711, 0.6722, 0.5925], ["C", 0.8349, 0.0053, 0.5948], ["C", 0.6695, 0.1713, 0.5937], ["C", 0.8376, 0.5034, 0.5927], ["C", 0.0017, 0.84, 0.5937], ["C", 0.0037, 0.3381, 0.5939], ["Si", 0.1674, 0.6672, 0.5519], ["Si", 0.3325, 0.0006, 0.5523], ["Si", 0.167, 0.1671, 0.5522], ["Si", 0.3342, 0.501, 0.551], ["Si", 0.5001, 0.8346, 0.5517], ["Si", 0.4993, 0.333, 0.5516], ["Si", 0.6675, 0.6677, 0.551], ["Si", 0.834, 0.0011, 0.5521], ["Si", 0.6673, 0.1674, 0.5517], ["Si", 0.8341, 0.5001, 0.5512], ["Si", 0.0005, 0.8351, 0.5519], ["Si", 0.0004, 0.3341, 0.5518], ["C", 0.1667, 0.5, 0.5378], ["C", 0.3333, 0.8333, 0.5378], ["C", 0.1667, 1.0, 0.5378], ["C", 0.3333, 0.3333, 0.5378], ["C", 0.5, 0.6667, 0.5378], ["C", 0.5, 0.1667, 0.5378], ["C", 0.6667, 0.5, 0.5378], ["C", 0.8333, 0.8333, 0.5378], ["C", 0.6667, 1.0, 0.5378], ["C", 0.8333, 0.3333, 0.5378], ["C", 0.0, 0.6667, 0.5378], ["C", 0.0, 0.1667, 0.5378], ["Si", 0.1667, 0.5, 0.4958], ["Si", 0.3333, 0.8333, 0.4958], ["Si", 0.1667, 1.0, 0.4958], ["Si", 0.3333, 0.3333, 0.4958], ["Si", 0.5, 0.6667, 0.4958], ["Si", 0.5, 0.1667, 0.4958], ["Si", 0.6667, 0.5, 0.4958], ["Si", 0.8333, 0.8333, 0.4958], ["Si", 0.6667, 1.0, 0.4958], ["Si", 0.8333, 0.3333, 0.4958], ["Si", 0.0, 0.6667, 0.4958], ["Si", 0.0, 0.1667, 0.4958], ["C", 0.1667, 0.6667, 0.4819], ["C", 0.3333, 0.0, 0.4819], ["C", 0.1667, 0.1667, 0.4819], ["C", 0.3333, 0.5, 0.4819], ["C", 0.5, 0.8333, 0.4819], ["C", 0.5, 0.3333, 0.4819], ["C", 0.6667, 0.6667, 0.4819], ["C", 0.8333, 0.0, 0.4819], ["C", 0.6667, 0.1667, 0.4819], ["C", 0.8333, 0.5, 0.4819], ["C", 0.0, 0.8333, 0.4819], ["C", 0.0, 0.3333, 0.4819], ["Si", 0.1667, 0.6667, 0.44], ["Si", 0.3333, 0.0, 0.44], ["Si", 0.1667, 0.1667, 0.44], ["Si", 0.3333, 0.5, 0.44], ["Si", 0.5, 0.8333, 0.44], ["Si", 0.5, 0.3333, 0.44], ["Si", 0.6667, 0.6667, 0.44], ["Si", 0.8333, 0.0, 0.44], ["Si", 0.6667, 0.1667, 0.44], ["Si", 0.8333, 0.5, 0.44], ["Si", 0.0, 0.8333, 0.44], ["Si", 0.0, 0.3333, 0.44], ["C", 1.0, 0.5, 0.4262], ["C", 0.1667, 0.8333, 0.4262], ["C", 0.0, 0.0, 0.4262], ["C", 0.1667, 0.3333, 0.4262], ["C", 0.3333, 0.6667, 0.4262], ["C", 0.3333, 0.1667, 0.4262], ["C", 0.5, 0.5, 0.4262], ["C", 0.6667, 0.8333, 0.4262], ["C", 0.5, 1.0, 0.4262], ["C", 0.6667, 0.3333, 0.4262], ["C", 0.8333, 0.6667, 0.4262], ["C", 0.8333, 0.1667, 0.4262], ["Si", 1.0, 0.5, 0.3842], ["Si", 0.1667, 0.8333, 0.3842], ["Si", 0.0, 0.0, 0.3842], ["Si", 0.1667, 0.3333, 0.3842], ["Si", 0.3333, 0.6667, 0.3842], ["Si", 0.3333, 0.1667, 0.3842], ["Si", 0.5, 0.5, 0.3842], ["Si", 0.6667, 0.8333, 0.3842], ["Si", 0.5, 1.0, 0.3842], ["Si", 0.6667, 0.3333, 0.3842], ["Si", 0.8333, 0.6667, 0.3842], ["Si", 0.8333, 0.1667, 0.3842], ["C", 0.1667, 0.6667, 0.3702], ["C", 0.3333, 0.0, 0.3702], ["C", 0.1667, 0.1667, 0.3702], ["C", 0.3333, 0.5, 0.3702], ["C", 0.5, 0.8333, 0.3702], ["C", 0.5, 0.3333, 0.3702], ["C", 0.6667, 0.6667, 0.3702], ["C", 0.8333, 0.0, 0.3702], ["C", 0.6667, 0.1667, 0.3702], ["C", 0.8333, 0.5, 0.3702], ["C", 0.0, 0.8333, 0.3702], ["C", 0.0, 0.3333, 0.3702], ["H", 0.1667, 0.6667, 0.3465], ["H", 0.3333, 0.0, 0.3465], ["H", 0.1667, 0.1667, 0.3465], ["H", 0.3333, 0.5, 0.3465], ["H", 0.5, 0.8333, 0.3465], ["H", 0.5, 0.3333, 0.3465], ["H", 0.6667, 0.6667, 0.3465], ["H", 0.8333, 0.0, 0.3465], ["H", 0.6667, 0.1667, 0.3465], ["H", 0.8333, 0.5, 0.3465], ["H", 0.0, 0.8333, 0.3465], ["H", 0.0, 0.3333, 0.3465], ["Si", 0.9962, 0.492, 0.9995], ["Si", 0.1664, 0.8401, 0.0015], ["Si", 0.9942, 0.9986, 0.9997], ["Si", 0.1646, 0.3312, 0.999], ["Si", 0.3305, 0.671, 0.9975], ["Si", 0.3374, 0.1693, 0.9994], ["Si", 0.4984, 0.4994, 0.9997], ["Si", 0.6636, 0.8279, 0.0017], ["Si", 0.502, 0.0074, 0.9996], ["Si", 0.6697, 0.3358, 0.0017], ["Si", 0.8372, 0.6666, 0.9996], ["Si", 0.829, 0.1579, 0.0013], ["C", 0.1632, 0.6656, 0.0123], ["C", 0.3349, 0.0028, 0.015], ["C", 0.1663, 0.1648, 0.0122], ["C", 0.3311, 0.5025, 0.0123], ["C", 0.4983, 0.8344, 0.0126], ["C", 0.5006, 0.3352, 0.0145], ["C", 0.6682, 0.6639, 0.0135], ["C", 0.8298, 0.9947, 0.0152], ["C", 0.6684, 0.1674, 0.0149], ["C", 0.8366, 0.5024, 0.0137], ["C", 0.9972, 0.834, 0.0143], ["C", 0.9974, 0.328, 0.014], ["Si", 0.1664, 0.6661, 0.0552], ["Si", 0.334, 0.001, 0.0562], ["Si", 0.1668, 0.1662, 0.0552], ["Si", 0.3327, 0.5008, 0.0551], ["Si", 0.4991, 0.8334, 0.0554], ["Si", 0.4996, 0.3334, 0.0559], ["Si", 0.6674, 0.666, 0.0559], ["Si", 0.8329, 0.9991, 0.0566], ["Si", 0.6667, 0.1664, 0.0562], ["Si", 0.8342, 0.5009, 0.056], ["Si", 0.9992, 0.8335, 0.0561], ["Si", 0.9995, 0.3325, 0.0559], ["C", 0.1667, 0.5, 0.0696], ["C", 0.3333, 0.8333, 0.0696], ["C", 0.1667, 1.0, 0.0696], ["C", 0.3333, 0.3333, 0.0696], ["C", 0.5, 0.6667, 0.0696], ["C", 0.5, 0.1667, 0.0696], ["C", 0.6667, 0.5, 0.0696], ["C", 0.8333, 0.8333, 0.0696], ["C", 0.6667, 1.0, 0.0696], ["C", 0.8333, 0.3333, 0.0696], ["C", 0.0, 0.6667, 0.0696], ["C", 0.0, 0.1667, 0.0696], ["Si", 0.1667, 0.5, 0.1116], ["Si", 0.3333, 0.8333, 0.1116], ["Si", 0.1667, 1.0, 0.1116], ["Si", 0.3333, 0.3333, 0.1116], ["Si", 0.5, 0.6667, 0.1116], ["Si", 0.5, 0.1667, 0.1116], ["Si", 0.6667, 0.5, 0.1116], ["Si", 0.8333, 0.8333, 0.1116], ["Si", 0.6667, 1.0, 0.1116], ["Si", 0.8333, 0.3333, 0.1116], ["Si", 0.0, 0.6667, 0.1116], ["Si", 0.0, 0.1667, 0.1116], ["C", 0.1667, 0.6667, 0.1256], ["C", 0.3333, 0.0, 0.1256], ["C", 0.1667, 0.1667, 0.1256], ["C", 0.3333, 0.5, 0.1256], ["C", 0.5, 0.8333, 0.1256], ["C", 0.5, 0.3333, 0.1256], ["C", 0.6667, 0.6667, 0.1256], ["C", 0.8333, 0.0, 0.1256], ["C", 0.6667, 0.1667, 0.1256], ["C", 0.8333, 0.5, 0.1256], ["C", 0.0, 0.8333, 0.1256], ["C", 0.0, 0.3333, 0.1256], ["Si", 0.1667, 0.6667, 0.1675], ["Si", 0.3333, 0.0, 0.1675], ["Si", 0.1667, 0.1667, 0.1675], ["Si", 0.3333, 0.5, 0.1675], ["Si", 0.5, 0.8333, 0.1675], ["Si", 0.5, 0.3333, 0.1675], ["Si", 0.6667, 0.6667, 0.1675], ["Si", 0.8333, 0.0, 0.1675], ["Si", 0.6667, 0.1667, 0.1675], ["Si", 0.8333, 0.5, 0.1675], ["Si", 0.0, 0.8333, 0.1675], ["Si", 0.0, 0.3333, 0.1675], ["C", 1.0, 0.5, 0.1813], ["C", 0.1667, 0.8333, 0.1813], ["C", 0.0, 0.0, 0.1813], ["C", 0.1667, 0.3333, 0.1813], ["C", 0.3333, 0.6667, 0.1813], ["C", 0.3333, 0.1667, 0.1813], ["C", 0.5, 0.5, 0.1813], ["C", 0.6667, 0.8333, 0.1813], ["C", 0.5, 1.0, 0.1813], ["C", 0.6667, 0.3333, 0.1813], ["C", 0.8333, 0.6667, 0.1813], ["C", 0.8333, 0.1667, 0.1813], ["Si", 1.0, 0.5, 0.2233], ["Si", 0.1667, 0.8333, 0.2233], ["Si", 0.0, 0.0, 0.2233], ["Si", 0.1667, 0.3333, 0.2233], ["Si", 0.3333, 0.6667, 0.2233], ["Si", 0.3333, 0.1667, 0.2233], ["Si", 0.5, 0.5, 0.2233], ["Si", 0.6667, 0.8333, 0.2233], ["Si", 0.5, 1.0, 0.2233], ["Si", 0.6667, 0.3333, 0.2233], ["Si", 0.8333, 0.6667, 0.2233], ["Si", 0.8333, 0.1667, 0.2233], ["C", 0.1667, 0.6667, 0.2372], ["C", 0.3333, 0.0, 0.2372], ["C", 0.1667, 0.1667, 0.2372], ["C", 0.3333, 0.5, 0.2372], ["C", 0.5, 0.8333, 0.2372], ["C", 0.5, 0.3333, 0.2372], ["C", 0.6667, 0.6667, 0.2372], ["C", 0.8333, 0.0, 0.2372], ["C", 0.6667, 0.1667, 0.2372], ["C", 0.8333, 0.5, 0.2372], ["C", 0.0, 0.8333, 0.2372], ["C", 0.0, 0.3333, 0.2372], ["H", 0.1667, 0.6667, 0.261], ["H", 0.3333, 0.0, 0.261], ["H", 0.1667, 0.1667, 0.261], ["H", 0.3333, 0.5, 0.261], ["H", 0.5, 0.8333, 0.261], ["H", 0.5, 0.3333, 0.261], ["H", 0.6667, 0.6667, 0.261], ["H", 0.8333, 0.0, 0.261], ["H", 0.6667, 0.1667, 0.261], ["H", 0.8333, 0.5, 0.261], ["H", 0.0, 0.8333, 0.261], ["H", 0.0, 0.3333, 0.261], ["O", 0.0386, 0.3145, 0.689], ["Al", 0.2573, 0.9062, 0.7752], ["Si", 0.9946, 0.6707, 0.66], ["O", 0.815, 0.0574, 0.7013], ["O", 0.3689, 0.1879, 0.9632], ["Si", 0.1138, 0.7988, 0.8362], ["O", 0.2239, 0.981, 0.7013], ["Si", 0.8399, 0.6445, 0.9207], ["O", 0.8659, 0.5116, 0.9118], ["N", 0.8118, 0.1302, 0.8527], ["N", 0.4175, 0.9005, 0.7889], ["O", 0.603, 0.3462, 0.8578], ["O", 0.465, 0.6724, 0.9124], ["N", 0.5209, 0.5194, 0.6445], ["N", 0.8873, 0.9112, 0.8698], ["N", 0.0302, 0.4266, 0.8508], ["Si", 0.2931, 0.7387, 0.7241], ["Al", 0.0663, 0.3786, 0.9388], ["N", 0.1653, 0.517, 0.9118], ["Al", 0.6653, 0.3688, 0.7163], ["O", 0.8193, 0.1207, 0.9652], ["Al", 0.0065, 0.524, 0.7143], ["Al", 0.5504, 0.0812, 0.7793], ["O", 0.8442, 0.1915, 0.6451], ["Si", 0.002, 0.8527, 0.8767], ["N", 0.1666, 0.8656, 0.9641], ["O", 0.5039, 0.0291, 0.6441], ["Al", 0.9477, 0.1318, 0.6709], ["O", 0.0274, 0.9162, 0.7469], ["Al", 0.5031, 0.1743, 0.6621], ["N", 0.2877, 0.4637, 0.8376], ["O", 0.3677, 0.1936, 0.8235], ["N", 0.0058, 0.5124, 0.6476], ["O", 0.9612, 0.7053, 0.8562], ["Al", 0.4704, 0.5546, 0.8271], ["Al", 0.3908, 0.542, 0.7262], ["N", 0.1714, 0.7627, 0.7461], ["N", 0.21, 0.5981, 0.7929], ["Al", 0.2072, 0.5854, 0.8345], ["O", 0.3196, 0.3735, 0.6999], ["O", 0.4079, 0.9018, 0.7122], ["N", 0.638, 0.2417, 0.8057], ["Al", 0.0044, 0.4557, 0.8896], ["N", 0.0901, 0.1667, 0.8471], ["O", 0.4801, 0.0689, 0.87], ["N", 0.4948, 0.0272, 0.9619], ["Al", 0.831, 0.2037, 0.7235], ["N", 0.8271, 0.3544, 0.7037], ["N", 0.2427, 0.7586, 0.8461], ["Al", 0.8975, 0.9677, 0.7228], ["N", 0.2056, 0.587, 0.7031], ["O", 0.8294, 0.9542, 0.7589], ["Si", 0.8034, 0.9764, 0.9472], ["N", 0.8366, 0.6522, 0.6439], ["Al", 0.3286, 0.8766, 0.9472], ["O", 0.6497, 0.8189, 0.643], ["Al", 0.1597, 0.483, 0.668], ["O", 0.553, 0.4562, 0.8062], ["N", 0.9951, 0.8056, 0.9132], ["Al", 0.7987, 0.1225, 0.8926], ["O", 0.3519, 0.2254, 0.8848], ["Si", 0.6404, 0.5382, 0.7721], ["Si", 0.9093, 0.0425, 0.8456], ["Al", 0.8373, 0.342, 0.6634], ["O", 0.8907, 0.4622, 0.8015], ["N", 0.0802, 0.8123, 0.7988], ["N", 0.3349, 0.1801, 0.6493], ["Si", 0.5167, 0.1916, 0.9504], ["Si", 0.6783, 0.5129, 0.6583], ["O", 0.5033, 0.5143, 0.9642], ["Al", 0.0753, 0.8248, 0.7211], ["N", 0.695, 0.6486, 0.911], ["O", 0.9769, 0.4557, 0.9632], ["N", 0.6706, 0.3469, 0.646], ["N", 0.5164, 0.1929, 0.702], ["Al", 0.5709, 0.6472, 0.938], ["O", 0.3918, 0.7005, 0.7472], ["Al", 0.1103, 0.4109, 0.7713], ["Si", 0.7643, 0.3457, 0.7781], ["Si", 0.5144, 0.6814, 0.6595], ["O", 0.6688, 0.8219, 0.964], ["O", 0.0714, 0.101, 0.7014], ["N", 0.8473, 0.9529, 0.8115], ["Si", 0.3906, 0.7325, 0.7841], ["O", 0.5663, 0.2349, 0.9156], ["Si", 0.3151, 0.6706, 0.918], ["Al", 0.8791, 0.1176, 0.7779], ["N", 0.0051, 0.0225, 0.6475], ["Al", 0.8671, 0.3028, 0.8283], ["O", 0.8126, 0.7921, 0.7095], ["O", 0.1354, 0.8172, 0.6445], ["Al", 0.0592, 0.6277, 0.7795], ["N", 0.1721, 0.9491, 0.8611], ["O", 0.3842, 0.0712, 0.7541], ["O", 0.7615, 0.6975, 0.7907], ["Al", 0.3473, 0.3576, 0.6622], ["N", 0.8966, 0.2884, 0.914], ["N", 0.7406, 0.1794, 0.7619], ["Si", 0.5389, 0.3026, 0.8237], ["O", 0.329, 0.7033, 0.9604], ["N", 0.7024, 0.433, 0.7567], ["N", 0.5186, 0.708, 0.801], ["Al", 0.1581, 0.0491, 0.6711], ["Al", 0.3236, 0.9011, 0.8739], ["O", 0.8702, 0.6835, 0.9607], ["O", 0.3613, 0.6652, 0.6444], ["Al", 0.1435, 0.2831, 0.718], ["Al", 0.9277, 0.8709, 0.7808], ["O", 0.9895, 0.2235, 0.7442], ["Si", 0.389, 0.0438, 0.7175], ["N", 0.1993, 0.366, 0.6441], ["N", 0.0048, 0.2784, 0.8022], ["N", 0.9624, 0.9741, 0.9608], ["Si", 0.6547, 0.6504, 0.7115], ["N", 0.32, 0.8255, 0.9097], ["O", 0.1546, 0.3279, 0.9634], ["N", 0.9937, 0.6739, 0.6964], ["O", 0.6354, 0.7031, 0.8473], ["N", 0.6719, 0.3319, 0.9644], ["Al", 0.709, 0.794, 0.8863], ["Al", 0.814, 0.3679, 0.9382], ["Si", 0.0224, 0.8607, 0.9486], ["Si", 0.4982, 0.219, 0.8823], ["N", 0.5657, 0.5797, 0.7447], ["O", 0.9971, 0.4763, 0.7528], ["O", 0.2431, 0.4074, 0.7486], ["N", 0.7434, 0.9564, 0.9126], ["Si", 0.691, 0.7859, 0.8132], ["Al", 0.244, 0.1438, 0.8536], ["N", 0.6625, 0.5102, 0.6944], ["Si", 0.115, 0.3255, 0.8355], ["N", 0.5182, 0.6708, 0.6955]]}, "structure_after_r2scan": {"lattice_angstrom": [[9.228, 5.328, 0.0], [-9.228, 5.328, 0.0], [0.0, 0.0, 45.112]], "sites_fractional": [["Si", 0.0011, 0.4988, 0.6076], ["Si", 0.1616, 0.8305, 0.6079], ["Si", 0.9998, 0.0038, 0.6101], ["Si", 0.173, 0.3388, 0.6074], ["Si", 0.3393, 0.6678, 0.607], ["Si", 0.3281, 0.1661, 0.6091], ["Si", 0.5027, 0.5027, 0.605], ["Si", 0.6661, 0.8333, 0.607], ["Si", 0.4994, 0.0028, 0.6084], ["Si", 0.6675, 0.3343, 0.6064], ["Si", 0.8348, 0.6672, 0.6062], ["Si", 0.834, 0.1683, 0.6074], ["C", 0.1692, 0.6667, 0.5947], ["C", 0.3297, 0.999, 0.595], ["C", 0.1663, 0.1679, 0.5938], ["C", 0.3376, 0.504, 0.5918], ["C", 0.5011, 0.8372, 0.5938], ["C", 0.4985, 0.3316, 0.5938], ["C", 0.6694, 0.669, 0.5925], ["C", 0.8326, 0.001, 0.5948], ["C", 0.6675, 0.1677, 0.5936], ["C", 0.8352, 0.4997, 0.5927], ["C", 0.9998, 0.8362, 0.5938], ["C", 0.0014, 0.3338, 0.5939], ["Si", 0.1672, 0.6665, 0.552], ["Si", 0.3319, 0.9997, 0.5523], ["Si", 0.1667, 0.1665, 0.5522], ["Si", 0.3342, 0.5007, 0.551], ["Si", 0.5, 0.8342, 0.5518], ["Si", 0.499, 0.3324, 0.5517], ["Si", 0.6673, 0.6673, 0.5512], ["Si", 0.8334, 0.0002, 0.5522], ["Si", 0.667, 0.1668, 0.5517], ["Si", 0.8338, 0.4995, 0.5513], ["Si", 0.0, 0.8345, 0.552], ["Si", 0.0001, 0.3334, 0.5519], ["C", 0.1667, 0.5, 0.5378], ["C", 0.3333, 0.8333, 0.5378], ["C", 0.1667, 1.0, 0.5378], ["C", 0.3333, 0.3333, 0.5378], ["C", 0.5, 0.6667, 0.5378], ["C", 0.5, 0.1667, 0.5378], ["C", 0.6667, 0.5, 0.5378], ["C", 0.8333, 0.8333, 0.5378], ["C", 0.6667, 1.0, 0.5378], ["C", 0.8333, 0.3333, 0.5378], ["C", 0.0, 0.6667, 0.5378], ["C", 0.0, 0.1667, 0.5378], ["Si", 0.1667, 0.5, 0.4958], ["Si", 0.3333, 0.8333, 0.4958], ["Si", 0.1667, 1.0, 0.4958], ["Si", 0.3333, 0.3333, 0.4958], ["Si", 0.5, 0.6667, 0.4958], ["Si", 0.5, 0.1667, 0.4958], ["Si", 0.6667, 0.5, 0.4958], ["Si", 0.8333, 0.8333, 0.4958], ["Si", 0.6667, 1.0, 0.4958], ["Si", 0.8333, 0.3333, 0.4958], ["Si", 0.0, 0.6667, 0.4958], ["Si", 0.0, 0.1667, 0.4958], ["C", 0.1667, 0.6667, 0.4819], ["C", 0.3333, 0.0, 0.4819], ["C", 0.1667, 0.1667, 0.4819], ["C", 0.3333, 0.5, 0.4819], ["C", 0.5, 0.8333, 0.4819], ["C", 0.5, 0.3333, 0.4819], ["C", 0.6667, 0.6667, 0.4819], ["C", 0.8333, 0.0, 0.4819], ["C", 0.6667, 0.1667, 0.4819], ["C", 0.8333, 0.5, 0.4819], ["C", 0.0, 0.8333, 0.4819], ["C", 0.0, 0.3333, 0.4819], ["Si", 0.1667, 0.6667, 0.44], ["Si", 0.3333, 0.0, 0.44], ["Si", 0.1667, 0.1667, 0.44], ["Si", 0.3333, 0.5, 0.44], ["Si", 0.5, 0.8333, 0.44], ["Si", 0.5, 0.3333, 0.44], ["Si", 0.6667, 0.6667, 0.44], ["Si", 0.8333, 0.0, 0.44], ["Si", 0.6667, 0.1667, 0.44], ["Si", 0.8333, 0.5, 0.44], ["Si", 0.0, 0.8333, 0.44], ["Si", 0.0, 0.3333, 0.44], ["C", 1.0, 0.5, 0.4262], ["C", 0.1667, 0.8333, 0.4262], ["C", 0.0, 0.0, 0.4262], ["C", 0.1667, 0.3333, 0.4262], ["C", 0.3333, 0.6667, 0.4262], ["C", 0.3333, 0.1667, 0.4262], ["C", 0.5, 0.5, 0.4262], ["C", 0.6667, 0.8333, 0.4262], ["C", 0.5, 1.0, 0.4262], ["C", 0.6667, 0.3333, 0.4262], ["C", 0.8333, 0.6667, 0.4262], ["C", 0.8333, 0.1667, 0.4262], ["Si", 1.0, 0.5, 0.3842], ["Si", 0.1667, 0.8333, 0.3842], ["Si", 0.0, 0.0, 0.3842], ["Si", 0.1667, 0.3333, 0.3842], ["Si", 0.3333, 0.6667, 0.3842], ["Si", 0.3333, 0.1667, 0.3842], ["Si", 0.5, 0.5, 0.3842], ["Si", 0.6667, 0.8333, 0.3842], ["Si", 0.5, 1.0, 0.3842], ["Si", 0.6667, 0.3333, 0.3842], ["Si", 0.8333, 0.6667, 0.3842], ["Si", 0.8333, 0.1667, 0.3842], ["C", 0.1667, 0.6667, 0.3702], ["C", 0.3333, 0.0, 0.3702], ["C", 0.1667, 0.1667, 0.3702], ["C", 0.3333, 0.5, 0.3702], ["C", 0.5, 0.8333, 0.3702], ["C", 0.5, 0.3333, 0.3702], ["C", 0.6667, 0.6667, 0.3702], ["C", 0.8333, 0.0, 0.3702], ["C", 0.6667, 0.1667, 0.3702], ["C", 0.8333, 0.5, 0.3702], ["C", 0.0, 0.8333, 0.3702], ["C", 0.0, 0.3333, 0.3702], ["H", 0.1667, 0.6667, 0.3465], ["H", 0.3333, 0.0, 0.3465], ["H", 0.1667, 0.1667, 0.3465], ["H", 0.3333, 0.5, 0.3465], ["H", 0.5, 0.8333, 0.3465], ["H", 0.5, 0.3333, 0.3465], ["H", 0.6667, 0.6667, 0.3465], ["H", 0.8333, 0.0, 0.3465], ["H", 0.6667, 0.1667, 0.3465], ["H", 0.8333, 0.5, 0.3465], ["H", 0.0, 0.8333, 0.3465], ["H", 0.0, 0.3333, 0.3465], ["Si", 0.9954, 0.4896, 0.9996], ["Si", 0.1646, 0.8378, 0.0013], ["Si", 0.9936, 0.9967, 0.9995], ["Si", 0.1638, 0.3293, 0.9992], ["Si", 0.3297, 0.6687, 0.9978], ["Si", 0.3365, 0.1675, 0.9993], ["Si", 0.4968, 0.4976, 0.0], ["Si", 0.6626, 0.8262, 0.0018], ["Si", 0.5005, 0.0052, 0.9996], ["Si", 0.6683, 0.3335, 0.0011], ["Si", 0.8354, 0.664, 0.9999], ["Si", 0.8281, 0.1561, 0.0013], ["C", 0.1622, 0.6639, 0.0123], ["C", 0.3334, 0.0006, 0.015], ["C", 0.1657, 0.1632, 0.0123], ["C", 0.3299, 0.5006, 0.0126], ["C", 0.4975, 0.8326, 0.0127], ["C", 0.4998, 0.3336, 0.0144], ["C", 0.6672, 0.6623, 0.0138], ["C", 0.8291, 0.993, 0.0153], ["C", 0.6675, 0.1658, 0.0147], ["C", 0.8351, 0.4998, 0.0136], ["C", 0.9959, 0.8319, 0.0143], ["C", 0.9966, 0.3261, 0.0142], ["Si", 0.1659, 0.6656, 0.0552], ["Si", 0.3337, 0.0007, 0.056], ["Si", 0.1667, 0.1657, 0.0551], ["Si", 0.3323, 0.5005, 0.0551], ["Si", 0.499, 0.8333, 0.0554], ["Si", 0.4996, 0.3332, 0.0558], ["Si", 0.6674, 0.6657, 0.0559], ["Si", 0.8329, 0.9988, 0.0565], ["Si", 0.6665, 0.1661, 0.056], ["Si", 0.8338, 0.5002, 0.0558], ["Si", 0.999, 0.8332, 0.056], ["Si", 0.9993, 0.332, 0.0558], ["C", 0.1667, 0.5, 0.0696], ["C", 0.3333, 0.8333, 0.0696], ["C", 0.1667, 1.0, 0.0696], ["C", 0.3333, 0.3333, 0.0696], ["C", 0.5, 0.6667, 0.0696], ["C", 0.5, 0.1667, 0.0696], ["C", 0.6667, 0.5, 0.0696], ["C", 0.8333, 0.8333, 0.0696], ["C", 0.6667, 1.0, 0.0696], ["C", 0.8333, 0.3333, 0.0696], ["C", 0.0, 0.6667, 0.0696], ["C", 0.0, 0.1667, 0.0696], ["Si", 0.1667, 0.5, 0.1116], ["Si", 0.3333, 0.8333, 0.1116], ["Si", 0.1667, 1.0, 0.1116], ["Si", 0.3333, 0.3333, 0.1116], ["Si", 0.5, 0.6667, 0.1116], ["Si", 0.5, 0.1667, 0.1116], ["Si", 0.6667, 0.5, 0.1116], ["Si", 0.8333, 0.8333, 0.1116], ["Si", 0.6667, 1.0, 0.1116], ["Si", 0.8333, 0.3333, 0.1116], ["Si", 0.0, 0.6667, 0.1116], ["Si", 0.0, 0.1667, 0.1116], ["C", 0.1667, 0.6667, 0.1256], ["C", 0.3333, 0.0, 0.1256], ["C", 0.1667, 0.1667, 0.1256], ["C", 0.3333, 0.5, 0.1256], ["C", 0.5, 0.8333, 0.1256], ["C", 0.5, 0.3333, 0.1256], ["C", 0.6667, 0.6667, 0.1256], ["C", 0.8333, 0.0, 0.1256], ["C", 0.6667, 0.1667, 0.1256], ["C", 0.8333, 0.5, 0.1256], ["C", 0.0, 0.8333, 0.1256], ["C", 0.0, 0.3333, 0.1256], ["Si", 0.1667, 0.6667, 0.1675], ["Si", 0.3333, 0.0, 0.1675], ["Si", 0.1667, 0.1667, 0.1675], ["Si", 0.3333, 0.5, 0.1675], ["Si", 0.5, 0.8333, 0.1675], ["Si", 0.5, 0.3333, 0.1675], ["Si", 0.6667, 0.6667, 0.1675], ["Si", 0.8333, 0.0, 0.1675], ["Si", 0.6667, 0.1667, 0.1675], ["Si", 0.8333, 0.5, 0.1675], ["Si", 0.0, 0.8333, 0.1675], ["Si", 0.0, 0.3333, 0.1675], ["C", 1.0, 0.5, 0.1813], ["C", 0.1667, 0.8333, 0.1813], ["C", 0.0, 0.0, 0.1813], ["C", 0.1667, 0.3333, 0.1813], ["C", 0.3333, 0.6667, 0.1813], ["C", 0.3333, 0.1667, 0.1813], ["C", 0.5, 0.5, 0.1813], ["C", 0.6667, 0.8333, 0.1813], ["C", 0.5, 1.0, 0.1813], ["C", 0.6667, 0.3333, 0.1813], ["C", 0.8333, 0.6667, 0.1813], ["C", 0.8333, 0.1667, 0.1813], ["Si", 1.0, 0.5, 0.2233], ["Si", 0.1667, 0.8333, 0.2233], ["Si", 0.0, 0.0, 0.2233], ["Si", 0.1667, 0.3333, 0.2233], ["Si", 0.3333, 0.6667, 0.2233], ["Si", 0.3333, 0.1667, 0.2233], ["Si", 0.5, 0.5, 0.2233], ["Si", 0.6667, 0.8333, 0.2233], ["Si", 0.5, 1.0, 0.2233], ["Si", 0.6667, 0.3333, 0.2233], ["Si", 0.8333, 0.6667, 0.2233], ["Si", 0.8333, 0.1667, 0.2233], ["C", 0.1667, 0.6667, 0.2372], ["C", 0.3333, 0.0, 0.2372], ["C", 0.1667, 0.1667, 0.2372], ["C", 0.3333, 0.5, 0.2372], ["C", 0.5, 0.8333, 0.2372], ["C", 0.5, 0.3333, 0.2372], ["C", 0.6667, 0.6667, 0.2372], ["C", 0.8333, 0.0, 0.2372], ["C", 0.6667, 0.1667, 0.2372], ["C", 0.8333, 0.5, 0.2372], ["C", 0.0, 0.8333, 0.2372], ["C", 0.0, 0.3333, 0.2372], ["H", 0.1667, 0.6667, 0.261], ["H", 0.3333, 0.0, 0.261], ["H", 0.1667, 0.1667, 0.261], ["H", 0.3333, 0.5, 0.261], ["H", 0.5, 0.8333, 0.261], ["H", 0.5, 0.3333, 0.261], ["H", 0.6667, 0.6667, 0.261], ["H", 0.8333, 0.0, 0.261], ["H", 0.6667, 0.1667, 0.261], ["H", 0.8333, 0.5, 0.261], ["H", 0.0, 0.8333, 0.261], ["H", 0.0, 0.3333, 0.261], ["O", 0.0306, 0.2979, 0.6883], ["Al", 0.2445, 0.888, 0.7752], ["Si", 0.9896, 0.6606, 0.6601], ["O", 0.8049, 0.0433, 0.7017], ["O", 0.3681, 0.1854, 0.963], ["Si", 0.0997, 0.7766, 0.8364], ["O", 0.2163, 0.9679, 0.7008], ["Si", 0.8337, 0.6354, 0.9214], ["O", 0.8617, 0.5046, 0.9122], ["N", 0.7996, 0.116, 0.8527], ["N", 0.4027, 0.8802, 0.7888], ["O", 0.5777, 0.3281, 0.8564], ["O", 0.4653, 0.6716, 0.9124], ["N", 0.5184, 0.5135, 0.6444], ["N", 0.8728, 0.8936, 0.87], ["N", 0.0288, 0.412, 0.8513], ["Si", 0.2853, 0.7231, 0.7238], ["Al", 0.066, 0.3734, 0.9388], ["N", 0.1647, 0.5124, 0.9122], ["Al", 0.6583, 0.3559, 0.7167], ["O", 0.8169, 0.117, 0.9653], ["Al", 0.9986, 0.5101, 0.7152], ["Al", 0.5313, 0.0586, 0.7778], ["O", 0.8378, 0.182, 0.6449], ["Si", 0.9874, 0.8348, 0.8763], ["N", 0.1638, 0.862, 0.9639], ["O", 0.5006, 0.023, 0.6439], ["Al", 0.935, 0.116, 0.6713], ["O", 0.0169, 0.897, 0.7472], ["Al", 0.4979, 0.1657, 0.6622], ["N", 0.2823, 0.448, 0.8382], ["O", 0.3388, 0.1786, 0.8234], ["N", 0.9995, 0.5023, 0.6475], ["O", 0.9456, 0.6857, 0.8562], ["Al", 0.4632, 0.541, 0.8274], ["Al", 0.3799, 0.5253, 0.726], ["N", 0.1631, 0.7465, 0.7457], ["N", 0.2001, 0.5792, 0.7929], ["Al", 0.202, 0.5692, 0.8345], ["O", 0.31, 0.3576, 0.6998], ["O", 0.3985, 0.8858, 0.7116], ["N", 0.5961, 0.2142, 0.8029], ["Al", 0.0047, 0.4489, 0.8896], ["N", 0.0755, 0.1504, 0.8497], ["O", 0.4659, 0.0538, 0.8687], ["N", 0.492, 0.0239, 0.9619], ["Al", 0.8195, 0.1882, 0.7243], ["N", 0.8198, 0.3408, 0.704], ["N", 0.2284, 0.7377, 0.847], ["Al", 0.8885, 0.953, 0.7229], ["N", 0.1968, 0.5702, 0.7033], ["O", 0.8228, 0.9404, 0.7591], ["Si", 0.8017, 0.9728, 0.9472], ["N", 0.8321, 0.6439, 0.6442], ["Al", 0.3259, 0.8731, 0.9471], ["O", 0.6467, 0.8122, 0.6433], ["Al", 0.1491, 0.4679, 0.6682], ["O", 0.5366, 0.4393, 0.8053], ["N", 0.9878, 0.7957, 0.9133], ["Al", 0.7946, 0.1159, 0.8928], ["O", 0.3336, 0.2001, 0.8862], ["Si", 0.6292, 0.522, 0.7721], ["Si", 0.8961, 0.0263, 0.8461], ["Al", 0.8306, 0.3312, 0.6636], ["O", 0.8662, 0.4221, 0.8035], ["N", 0.0672, 0.7891, 0.7988], ["N", 0.3309, 0.1734, 0.6492], ["Si", 0.5141, 0.1873, 0.9498], ["Si", 0.6736, 0.5044, 0.6585], ["O", 0.4985, 0.5114, 0.9646], ["Al", 0.0678, 0.8107, 0.721], ["N", 0.6886, 0.6391, 0.912], ["O", 0.9757, 0.4513, 0.9634], ["N", 0.6656, 0.3391, 0.646], ["N", 0.5102, 0.1787, 0.7023], ["Al", 0.5677, 0.6437, 0.9386], ["O", 0.3823, 0.6842, 0.7471], ["Al", 0.0996, 0.3912, 0.7715], ["Si", 0.7381, 0.3188, 0.7796], ["Si", 0.5103, 0.6745, 0.6594], ["O", 0.6669, 0.8184, 0.9643], ["O", 0.0609, 0.0846, 0.7021], ["N", 0.8366, 0.9373, 0.8119], ["Si", 0.3793, 0.7144, 0.784], ["O", 0.5568, 0.2226, 0.9147], ["Si", 0.3133, 0.6665, 0.9183], ["Al", 0.8687, 0.1009, 0.7786], ["N", 0.0014, 0.0164, 0.6476], ["Al", 0.8706, 0.2884, 0.8288], ["O", 0.8017, 0.7781, 0.7094], ["O", 0.1294, 0.8073, 0.6445], ["Al", 0.0539, 0.6129, 0.7787], ["N", 0.157, 0.929, 0.8605], ["O", 0.3716, 0.0514, 0.7535], ["O", 0.7495, 0.681, 0.7908], ["Al", 0.3441, 0.3515, 0.6622], ["N", 0.8964, 0.2828, 0.9141], ["N", 0.7266, 0.1596, 0.7626], ["Si", 0.5104, 0.2807, 0.8224], ["O", 0.328, 0.7002, 0.9606], ["N", 0.6978, 0.4216, 0.757], ["N", 0.5085, 0.6926, 0.8011], ["Al", 0.1529, 0.0421, 0.6714], ["Al", 0.3106, 0.8858, 0.8735], ["O", 0.8675, 0.6784, 0.9611], ["O", 0.3613, 0.6627, 0.644], ["Al", 0.1335, 0.2679, 0.7181], ["Al", 0.9163, 0.8534, 0.7808], ["O", 0.9793, 0.2105, 0.7446], ["Si", 0.3805, 0.0282, 0.717], ["N", 0.1994, 0.3635, 0.6438], ["N", 0.002, 0.2592, 0.8027], ["N", 0.9593, 0.9691, 0.9607], ["Si", 0.6445, 0.636, 0.7117], ["N", 0.3164, 0.8198, 0.91], ["O", 0.1531, 0.3235, 0.9636], ["N", 0.9872, 0.6594, 0.6964], ["O", 0.6244, 0.6876, 0.8476], ["N", 0.669, 0.3277, 0.9636], ["Al", 0.6957, 0.7806, 0.8872], ["Al", 0.8145, 0.3625, 0.9385], ["Si", 0.0189, 0.8553, 0.9483], ["Si", 0.4832, 0.202, 0.8817], ["N", 0.5552, 0.5637, 0.7445], ["O", 0.9902, 0.4619, 0.7534], ["O", 0.2338, 0.3906, 0.7486], ["N", 0.7382, 0.9502, 0.913], ["Si", 0.6805, 0.7707, 0.8135], ["Al", 0.2264, 0.1238, 0.8548], ["N", 0.6539, 0.4963, 0.6946], ["Si", 0.1116, 0.3092, 0.8361], ["N", 0.5086, 0.6559, 0.6954]]}, "definitions": "The barrier for holes is the channel's valence edge less the insulator's, and that for electrons is the insulator's conduction edge less the channel's. By our own rule, the glass's valence edge passes over one filled level for every 20 anions, which in oxides usually puts it 0.2 to 0.7 eV under the highest, and with nitrogen can put it further. Its conduction edge passes over up to as many empty levels that are spread over fewer than ten atoms.", "run_times": ["r²SCAN and HSE06 on the channel's crystal (8 atoms): 8 s on 16 vCPUs (Intel Xeon).", "melt, quench and vibrations of the glass with PET-MAD, 6 runs (130 atoms): 3,363 to 4,250 s each on 4 vCPUs (AMD EPYC).", "r²SCAN relaxation of the glass in the DFT code, 6 runs (130 atoms): 141 to 482 s each on 16 vCPUs (AMD EPYC, Intel Xeon).", "levels of the glass in the DFT code, once with HSE06 and twice with dielectric-dependent PBE0, 6 runs (130 atoms): 267 to 592 s each on 16 vCPUs (Intel Xeon).", "melt and quench of the insulator on the channel with PET-MAD, 10 runs (300 atoms): 1,216 to 1,930 s each on 16 vCPUs (AMD EPYC, Intel Xeon).", "r²SCAN relaxation of the stack in the DFT code, 10 runs (396 atoms): 212 to 589 s each on 16 vCPUs (Intel Xeon)."]}